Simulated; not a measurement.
{"formula": "La6AsP3S2", "space_group": "C2/m", "property": "optical response and colour of a metal", "method": {"name": "r²SCAN+rVV10", "program": "dft", "known_error": "In our tests on 21 metals, its reflectance near 633 nm missed the measured one by 4 percentage points in the median, but by 19 to 28 in copper, TiN and AuAl₂, and in an earlier test by 38 in VN."}, "notes": ["The spectrum is that of independent particles, without local fields or spin–orbit coupling. The free electrons' damping isn't calculated, but taken as 0.1 eV. The transitions between bands are smeared by 0.1 eV, and their lifetimes, which would smooth peaks and dips, are left out.", "A reflectance is a flat surface's at normal incidence, and the colour is that of its mirror reflection in daylight. They and ε are means over polarisations. The film is free-standing and has that mean ε, and the sunlight is AM1.5G. The sphere is far smaller than the wavelength, and a value for a range is a mean over photon energy.", "r²SCAN+rVV10 misplaces the f levels of La, so the transitions from or to them are unreliable.", "The lowest plasmon is taken as the first energy at which ε₁ rises through zero with an ε₂ under 2, or under 5 if that zero is sharp. The strongest peak of energy loss can lie far higher."], "structure": {"cell": {"a": 18.535, "b": 4.248, "c": 8.509, "beta": 103.42}, "sites": [["La", "4i", 0.1649, 0, 0.5865], ["La", "4i", 0.1681, 0, 0.0799], ["La", "4i", 0.4994, 0, 0.2536], ["As", "2a", 0, 0, 0], ["P", "2c", 0, 0, 0.5], ["P", "4i", 0.3329, 0, 0.1686], ["S", "4i", 0.3318, 0, 0.6644]], "relaxed_in": "r²SCAN+rVV10", "starting_structure": "a calculated one from the Alexandria database"}, "values": {"unscreened_plasma_energy_of_free_electrons_eV": 3.71, "least_unscreened_plasma_energy_over_polarisations_eV": 3.65, "polarisation_of_plasmon_and_onset": "none, as they are those of the mean ε", "lowest_plasmon_eV": 1.25, "interband_onset_eV": null, "width_of_clear_window_above_plasmon_eV": 0.36, "reflectance_percent": {"450 nm": 28, "550 nm": 28, "633 nm": 25, "650 nm": 24}, "permittivity_at_633_nm": {"ε1": 7.6, "ε2": 3.5}, "interband_ε2": {"0.5 eV": 1.6, "0.75 eV": 0.68, "1 eV": 0.4, "1.25 eV": 0.39, "1.5 eV": 0.64, "2 eV": 3.5, "3 eV": 5.8, "5 eV": 7.5}, "colour_CIELAB": {"L*": 59, "a*": -3, "b*": -2, "C*": 4}, "sunlight_absorbed_by_an_opaque_piece_percent": 64, "daylight_through_a_10_nm_film_percent": 57, "width_of_hyperbolic_range_eV": 0.0, "absorption_of_a_small_sphere_in_water_um2_per_um3": {"400 to 700 nm": 9.7, "700 to 1350 nm": 16}, "mean_interband_ε2_from_800_to_2500_nm": 0.6}, "ground_state": {"method": "r²SCAN+rVV10", "program": "dft", "energy_above_hull_meV_per_atom": 6, "magnetic_order": "none"}, "notes_on_the_results": {"notes": ["The free electrons' plasma energy is 3.71 eV (3.8 along b, 3.7 at 44° from c and 3.7 at 31° from a). With the transitions between bands, the lowest plasmon lies at 1.25 eV, where the mean ε₁ rises through zero and ε₂, with the free electrons' part, is 1.1.", "Up to 8 eV, the mean ε₂ of the transitions between bands has local peaks of 9.2 at 4.4 eV and 8.2 at 6.6 eV. It is already over 1 at 0.3 eV, the lowest energy that is looked at, so no onset is given. But it falls under 1 higher up. Counting only energies below 5 eV, it stays there longest from 0.59 eV, and that stretch ends at 1.60 eV. It stays under 1 from the plasmon up to 1.60 eV, which is a clear window of 0.36 eV.", "Between 0.5 and 5 eV, a small sphere of it in water absorbs with its most prominent peak at 1.08 eV, where its cross-section for each volume is 79 μm² per μm³ and ε is −3.4 + 1.4i for the polarisation that absorbs most. The sphere's plasmon needs ε₁ near −3.5 and a small ε₂.", "From 6.73 eV to 6.85 eV, ε₁ is negative for one polarisation and positive for another. But to count as hyperbolic it has to be larger in size than ε₂ in both, and no such range is 0.05 eV wide. Within that stretch it comes nearest at 6.77 eV, where ε is −0.25 + 8.1i at 5° from a and 0.23 + 8.1i along b."]}, "run_times": {"this_property": ["r²SCAN+rVV10 single point with independent-particle optics (12 atoms, 200 k-points, 100-point k-mesh for the optics, 216 bands, k·p interpolation between the k-points): 2.3 min on 16 vCPUs (AMD EPYC)."]}}